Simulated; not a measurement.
{"formula": "La5Co19", "space_group": "R-3m", "property": "magnetic ground state among collinear orders", "method": {"name": "r²SCAN", "program": "dft", "known_error": "On metals of V to Ni other than oxides and halides in our tests, it told rightly whether a magnet has a net moment or is an antiferromagnet in 82 of 96, made strong magnets' net moments 14% too large on average, and gave moments to 13 of 22 that have no magnetic order. Its competing phases and elements may have used any of our builds. Put on one zero, their energies agreed within 0.13 meV per atom in nine of ten, but about one magnetic run in fifty ended in another state."}, "notes": ["The moments are spins alone, and a site's is that within a sphere whose radius is about 0.4 of its atom's shortest bond.", "A label such as La1 counts that element's sites, in the structure's order.", "Moments that are too large can reverse the polarisation's sign, as they do in iron.", "r²SCAN puts the magnetic metals Cr, Fe and Co too low in energy beside many of their compounds, so one that has been made can seem unstable, most of all where that element is among its competing phases.", "In our tests r²SCAN made most magnetic metals' net moments too large, a few by over half. A weak moment can be several times too large, and even a large one may not be real."], "caution": "Some of these results are doubtful; see the notes after them.", "structure": {"cell": {"a": 5.159, "c": 47.582}, "sites": [["La", "3a", 0, 0, 0], ["La", "6c", 0, 0, 0.0789], ["La", "6c", 0, 0, 0.1543], ["Co", "3b", 0, 0, 0.5], ["Co", "6c", 0, 0, 0.2489], ["Co", "6c", 0, 0, 0.3312], ["Co", "6c", 0, 0, 0.4116], ["Co", "18h", 0.1569, 0.8431, 0.4543], ["Co", "18h", 0.1664, 0.8336, 0.293]], "relaxed_in": "r²SCAN", "starting_structure": "a guess, made by putting other elements into another crystal's structure, and relaxing or resizing it with learned potentials"}, "values": {"magnetic_order": "ferromagnetic", "kind_of_order_is_decided_in_this_method": true, "net_moment_μB_per_formula_unit": 26.88, "magnetisation_T": 0.86, "site_moments_μB": {"La1": -0.28, "La2": -0.28, "La3": -0.34, "Co1": 1.41, "Co2": 1.83, "Co3": 1.85, "Co4": 1.87, "Co5": 1.64, "Co6": 1.79}, "spin_polarisation_at_fermi_level_percent": -68, "list_of_orders": [{"order": "parallel spins", "energy_meV_per_magnetic_atom": 0}, {"order": "spins opposed in none of the Co4–Co6 pairs at 2.34 Å, none of the Co4–Co5 pairs at 2.47 Å, none of the Co3–Co6 pairs at 2.51 Å and half of the Co1–Co5 pairs at 2.59 Å", "energy_meV_per_magnetic_atom": 11.3}, {"order": "spins opposed in none of the Co4–Co6 pairs at 2.34 Å, none of the Co4–Co5 pairs at 2.47 Å, all of the Co3–Co6 pairs at 2.51 Å and none of the Co1–Co5 pairs at 2.59 Å", "energy_meV_per_magnetic_atom": 35}, {"order": "spins opposed in all of the Co4–Co6 pairs at 2.34 Å, none of the Co4–Co5 pairs at 2.47 Å, all of the Co3–Co6 pairs at 2.51 Å and none of the Co1–Co5 pairs at 2.59 Å", "energy_meV_per_magnetic_atom": 132}]}, "measured": ["Measured on La5Co19 (phase not stated): saturation magnetisation 0.625 T."], "ground_state": {"method": "r²SCAN", "program": "dft", "energy_above_hull_meV_per_atom": 88}, "notes_on_the_results": {"notes": ["By their coarse meshes of k-points, the list's energies can be several meV off.", "The polarisation is averaged over about 0.1 eV, and is negative since it favours the minority spin.", "The opposed moments on La are too small to count in the order's name, and over 0.5 μB they would make it ferrimagnetic.", "This is the lowest state found from 43 collinear starts. The list's distances and energies, per Co, are from rougher runs with fewer k-points, on the structure relaxed from parallel spins. With the two compared states relaxed and with the full k-points, the best other state lies 8.9 meV per Co higher. The list leaves out further states, from +46 up."]}}